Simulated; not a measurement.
{"film": "amorphous In–Ga oxide (In:Ga = 1:1)", "defect": "an added water molecule", "series": "Water molecules in amorphous In–Ga oxide (In:Ga = 1:1), from site to site", "method": "Plane-wave PAW DFT in our DFT code, at the one k-point (¼, ¼, ¼) and at the film's own fixed lattice. r²SCAN found the structures, with the middle of a smooth cutoff at 330 eV in the searches and then at 540 eV. HSE06, DD-PBE0 and HISS are single points at those structures, at 510 eV. DD-PBE0 has 1/ε∞ = 0.275 of exact exchange, by the film's calculated ε∞, and HISS is a double range-separated hybrid. An even number of electrons was relaxed without spin, and then tested for a lower magnetic state in r²SCAN, but not in the hybrids. \"HSE06, relaxed\" is no single point, but has each structure converged again in HSE06. At each charge DFT relaxed starting structures about the site. Where a first round of those gave a form of the wanted sort, with an even number of electrons, a learned potential proposed more. The lowest form of that sort was taken, which needn't be the lowest in the cell. Where hops were searched, it then settled, step by step, into any lower minimum that it reaches with its charge kept, either over less than 0.2 eV or, if that minimum is no hop away, by a way no higher than its lowest hop. The film wasn't annealed about it. Only the neutral molecule was searched, whole or split into two hydroxyls. For those, each H in turn was also tried on every O within 6 Å of the chosen one, so they needn't be neighbours. The first starts lay within about 3.5 Å of the chosen O, and were followed wherever they relaxed to. No dispersion correction was added, which would lower a molecule's energy in the film. Its turning and rattling are treated as harmonic vibrations, which is crude in a wide void. A formation energy counts from the free molecule at rest. The edges are from a 2×2×2 mesh through Γ. Electrons that spread over more than a quarter of the atoms are the band's, and give no value. Atoms' charges and spins, lengths and harmonic wavenumbers are r²SCAN's, the last with all but the defect's own atoms held. A free energy adds the ideal gases, those atoms' modes and an O₂'s spin states, less the chosen O's three modes for each O of the film that those atoms include or replace, and no other change in the film's vibrations or edges. To see whether the glass itself had relaxed, each of r²SCAN's forms was undone and relaxed, which can miss a gain. A form one hop away wasn't, and may include one. It's the end of a hop that was recorded, and others may end lower. In, Ga and Zn count as bonded to O, F or N within 2.65, 2.35 and 2.5 Å, and to Cl within 0.35 more. Two anions are bonded within 2.1 Å, or 2.3 with Cl. A metal's count of O leaves out an added O₂. Its bond to O is broken or made if it passes that length by 0.15 Å on both sides. Coordinates are in Å from the middle of the defect's anions, or from the O that has most of a lone hole, as are a form's distances to the chosen site and to other forms. The film's change leaves out any atom that is added or taken out, with its bonds.", "film's_making": "The film is modelled by 8 cubic, periodic and stoichiometric cells of 180 atoms, with no surface and no hydrogen of their own. A learned potential cooled each from a melt, at 10 K/ps from 1,900 to 700 K, at no pressure. r²SCAN relaxed the cells to zero pressure, though a cube keeps a shear stress of about 1 GPa, and aged them: it put a vacancy (neutral, and +2) or a proton at each O, or a hydride beside each metal atom, relaxed, undid that and relaxed again, and kept any form that was over 0.04 eV lower with no O–O or metal–metal bond. A wider search can still find lower ones. A sputtered or ALD film isn't made so, and its structure may differ.", "known_errors": "At 30 sites of ten such defects in three compositions, r²SCAN's search was repeated with up to twice the starts and other random shakes. Of their 55 forms, 51 kept their energy within 0.05 eV. The other four differed by 0.3 to 0.5 eV (20 to 35% of r²SCAN's mean gap), two each way, so a search can miss a lower form. In cells four times as large, relaxed again in r²SCAN at the lower cutoff and with no new search, 55 formation energies moved by 0.13 eV, and 39 levels by 0.12 (root mean squares; both about 9% of that gap). Those of charged added O, of two holes and of two trapped electrons moved by up to 0.5. At the same structures, 16 r²SCAN levels differed in VASP by 0.04 eV, and 47 formation energies by 0.08 (root mean squares; 3 and 6% of that gap).", "lab_check": "No energy or level of this defect in an amorphous film was compared with a measurement, so those and their trends with composition are unchecked. In crystals, the enthalpies of making Zn(OH)₂, GaOOH and In(OH)₃ from their metals' oxides and water vapour were compared with measured ones, at 298 K and with r²SCAN's harmonic modes. HSE06's were 20% off (0.14 eV for each H₂O; a root mean square), within our bar of 0.2 eV, DD-PBE0's 19%, HISS's 18% and r²SCAN's 6%. HSE06's changes between metals were off by 97% of the measured changes (0.2 eV), which misses our bar of 50%, mostly as it binds GaOOH's water too weakly. The other hybrids' were about as far off, and r²SCAN's by 25%.", "cell": {"atoms": "In36 Ga36 O108", "side_Å": 13.14, "film's_density_g/cm³": 6.02}, "site": "cell 1, site 130, an O that was chosen beside its cell's widest void", "cell's_gap_eV": {"r²SCAN": 1.6, "HSE06": 2.63, "DD-PBE0": 3.58, "HISS": 3.61, "HSE06, relaxed": 2.66}, "charges": [{"charge": "0", "starting_structures": "178", "it_is": "two hydroxyls", "its_anions": [{"atom": "O", "its_metals_(and_how_many_O_each_has)": "In at 2.16 Å (5 O), In at 2.31 Å (6 O), In at 2.50 Å (7 O)", "Bader_charge_e": -1.3}, {"atom": "O", "its_metals_(and_how_many_O_each_has)": "Ga at 1.95 Å (5 O), In at 2.35 Å (6 O), In at 2.38 Å (6 O)", "Bader_charge_e": -1.26}], "hydrogen": [{"nearest_O_Å": 0.966, "next_O_Å": 2.32, "between_those_O_Å": 2.73, "nearest_O's_metals": "Ga at 1.95 Å (5 O), In at 2.35 Å (6 O), In at 2.38 Å (6 O)", "other_H_Å": 5.177, "Bader_charge_e": 0.58}, {"nearest_O_Å": 0.981, "next_O_Å": 1.92, "between_those_O_Å": 2.88, "nearest_O's_metals": "In at 2.16 Å (5 O), In at 2.31 Å (6 O), In at 2.50 Å (7 O)", "other_H_Å": 5.177, "Bader_charge_e": 0.61}], "from_the_chosen_site_Å": 5.3, "film's_change": {"furthest_move": "O by 0.89 Å", "move_over_0.5_Å": "5 O", "bonds_broken": "4 In–O and 1 Ga–O", "bonds_made": "2 In–O and 1 Ga–O"}, "atoms_within_3.5_Å_xyz": "In 0.66 -0.88 0.32; O 0.59 1.24 -0.02; O -1.46 -1.22 0.23; H -0.26 0.93 2.24; O -0.37 -0.21 -2.41; O 0.37 0.21 2.41; In -0.66 1.76 -1.58; H 0.56 -0.37 -2.70; O 2.72 -0.83 -0.08; O 0.50 -2.66 -1.01; O -2.46 1.68 -0.30; Ga 1.44 2.62 0.86; O 0.84 -2.22 2.04; In -1.56 -2.24 -1.61; In -3.09 -0.12 0.86; Ga -0.67 -1.34 2.98", "its_own_atoms'_wavenumbers_cm⁻¹": [3740, 3423, 1040, 910, 785, 751, 493, 427, 351, 325, 300, 260], "formation_energy_eV": {"r²SCAN": -1.03, "HSE06": -0.68, "DD-PBE0": -0.73, "HISS": -0.85, "HSE06, relaxed": -0.7}, "to_add_for_a_free_energy_eV": {"against": "0.01 bar of H₂O", "100 °C": 0.87}, "lowest_form_of_the_other_sort": {"it_is": "a whole molecule", "its_anions": [{"atom": "O", "its_metals_(and_how_many_O_each_has)": "Ga at 2.17 Å (5 O)", "Bader_charge_e": -1.28}], "hydrogen": [{"nearest_O_Å": 0.986, "next_O_Å": 1.8, "between_those_O_Å": 2.78, "nearest_O's_metals": "Ga at 2.17 Å (5 O)", "other_H_Å": 1.53, "Bader_charge_e": 0.61}, {"nearest_O_Å": 1.019, "next_O_Å": 1.49, "between_those_O_Å": 2.51, "nearest_O's_metals": "Ga at 2.17 Å (5 O)", "other_H_Å": 1.53, "Bader_charge_e": 0.63}], "from_the_chosen_site_Å": 2.4, "film's_change": {"furthest_move": "Ga by 0.24 Å"}, "atoms_within_3.5_Å_xyz": "O 0.00 0.00 0.00; H 0.65 -0.58 0.46; H -0.80 -0.62 0.00; Ga -0.25 1.48 1.57; O -1.93 -1.60 0.17; O 1.54 1.49 1.34; O -0.49 -0.04 2.72; O 1.69 -1.63 1.49; O -1.85 1.98 0.78; O 0.18 2.72 -1.23; In 2.04 2.24 -0.49; O 1.46 -0.53 -2.65; O -2.14 0.57 -2.21; Ga -2.42 -1.40 -1.65; In -2.02 -1.33 2.20; In -0.30 0.32 -3.30; Ga 3.14 -1.07 0.50; In -1.92 2.58 -1.22; O 3.39 0.44 -0.53; O 0.29 -3.43 -0.54", "its_own_atoms'_wavenumbers_cm⁻¹": [3331, 2684, 1661, 1154, 941, 702, 367, 263, 230], "formation_energy_eV": {"r²SCAN": -0.52, "HSE06": -0.26, "DD-PBE0": -0.3, "HISS": -0.43, "HSE06, relaxed": -0.25}, "to_add_for_a_free_energy_eV": {"against": "0.01 bar of H₂O", "100 °C": 0.86}}}], "two_hydroxyls_over_the_whole_molecule_eV": {"r²SCAN": -0.51, "HSE06": -0.42, "DD-PBE0": -0.43, "HISS": -0.42, "HSE06, relaxed": -0.45}, "note_on_the_runs": "A run of rough relaxations has up to four, with the time of all and the steps of the longest.", "run_times": ["rough r²SCAN relaxations of a search, in our DFT code, 49 runs (180 to 183 atoms): 88 to 3,378 s each on 4 vCPUs (AMD EPYC, Intel Xeon).", "relaxations with a learned potential, and not DFT (183 atoms): 10 s on one shared H100.", "r²SCAN relaxation and single point, in our DFT code, 3 runs (180 to 183 atoms): 215 to 543 s each on 8 vCPUs (AMD EPYC, Intel Xeon).", "single points in HSE06, DD-PBE0, HISS, with the search for lower states, in our DFT code, 2 runs (183 atoms): 42 to 84 s each on one H100.", "HSE06 relaxation and single point, in our DFT code, 2 runs (183 atoms): 30 to 33 s each on one H100.", "r²SCAN force constants by finite differences, in our DFT code, 3 runs (180 to 183 atoms): 190 to 2,511 s each on 8 vCPUs (AMD EPYC, Intel Xeon).", "the molecule H₂O in each method, with its modes, in our DFT code (3 atoms): 227 s on 8 vCPUs (AMD EPYC).", "rough r²SCAN relaxations of a search, in our DFT code (180 atoms): 9 s on one H200.", "r²SCAN relaxation and single point, in our DFT code (180 atoms): 14 s on one H200.", "single points in HSE06, DD-PBE0, HISS, with the search for lower states, in our DFT code (180 atoms): 38 s on one H200.", "HSE06 relaxation and single point, in our DFT code (180 atoms): 20 s on one H200.", "single points in r²SCAN, HSE06, DD-PBE0, HISS, with the search for lower states, in our DFT code (180 atoms): 132 s on one H200.", "single points in HSE06, with the search for lower states, in our DFT code (180 atoms): 41 s on one H200."]}